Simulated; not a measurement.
{"formula": "Cd4ZnO5", "space_group": "I4", "property": "Seebeck coefficient against doping and temperature", "of": {"carriers": "electrons"}, "method": {"name": "Boltzmann equation at a constant relaxation time, on HSE06's bands with spin–orbit coupling, as our own script fitted them to its levels and r²SCAN's", "program": "The DFT code and BoltzTraP2 26.3.1", "known_error": "In our tests on 16 doped crystals with gaps under 1 eV in r²SCAN, it missed 66 measured coefficients by 20 μV/K in the median, and nine in ten by under 70."}, "notes": ["BoltzTraP2 interpolated the bands from 542 k-points that symmetry leaves distinct, and misses further points near the edges by about 2 meV.", "Each mass is that of one parabolic band with as many electrons and the same conductivity or Seebeck coefficient. Those are of the electrons alone, and count the undoped crystal's own among them.", "The values without an axis are for grains of all orientations side by side.", "While one sign of carrier conducts, the coefficient depends on how the relaxation time changes with energy, and not on its length. The second set of values has scattering in proportion to the density of states, which in doped crystals missed measurements by more, nearly always falling short, and sometimes had the wrong sign.", "The highest power factor is sought among the dopings of 10¹⁷ to 10²¹ per cm³ that give the coefficient the carriers' own sign, and leave the Fermi level within 0.5 eV of the gap.", "Doping only moves the Fermi level in the static crystal's bands, which is crude at 10²¹ per cm³. Phonon drag and polarons are left out, and whether the crystal can be so doped or so heated isn't calculated.", "The remaining notes are on the crystal's structure and ground state.", "The gap of an oxide of Zn, Cd, In or tetravalent Sn in r²SCAN is often half the real one."], "caution": "Some of these results are doubtful; see the notes after them.", "values": {"net_doping_per_cm3": [1e+18, 1e+19, 1e+20, 1e+21], "seebeck_coefficient_microvolt_per_K": {"300 K": [-272, -105, -27, null], "600 K": [-361, -176, -53, null], "900 K": [-407, -224, -79, null]}, "seebeck_coefficient_with_scattering_by_density_of_states_microvolt_per_K": {"300 K": [-224, -72, -13, null], "600 K": [-310, -131, -27, null], "900 K": [-360, -174, -42, null]}, "seebeck_coefficient_by_axis_microvolt_per_K": {"a": {"300 K": [-272, -105, -27, null], "600 K": [-361, -176, -53, null], "900 K": [-408, -224, -79, null]}, "c": {"300 K": [-272, -105, -27, null], "600 K": [-361, -176, -54, null], "900 K": [-406, -224, -79, null]}}, "conductivity_over_relaxation_time_1e18_per_ohm_m_s": {"300 K": [0.16, 1.5, 13, null], "600 K": [0.15, 1.5, 13, null], "900 K": [0.15, 1.4, 12, null]}, "conductivity_over_relaxation_time_by_axis_1e18_per_ohm_m_s": {"a": {"300 K": [0.16, 1.5, 13, null], "600 K": [0.15, 1.5, 13, null], "900 K": [0.15, 1.4, 12, null]}, "c": {"300 K": [0.15, 1.5, 13, null], "600 K": [0.15, 1.4, 12, null], "900 K": [0.15, 1.4, 12, null]}}, "undoped_seebeck_coefficient_microvolt_per_K": {"600 K": -602, "900 K": -376}, "undoped_seebeck_coefficient_with_scattering_by_density_of_states_microvolt_per_K": {"600 K": -810, "900 K": -515}, "undoped_seebeck_coefficient_by_axis_microvolt_per_K": {"a": {"600 K": -618, "900 K": -396}, "c": {"600 K": -572, "900 K": -338}}, "undoped_conductivity_over_relaxation_time_1e18_per_ohm_m_s": {"600 K": 0.00049, "900 K": 0.027}, "undoped_conductivity_over_relaxation_time_by_axis_1e18_per_ohm_m_s": {"a": {"600 K": 0.00049, "900 K": 0.027}, "c": {"600 K": 0.00049, "900 K": 0.028}}, "undoped_carriers_of_each_sign_per_cm3": {"600 K": 2900000000000000.0, "900 K": 1.7e+17}, "fermi_level_above_the_conduction_band_bottom_eV": {"300 K": [-0.01, 0.09, 0.4, null], "600 K": [-0.08, 0.06, 0.39, null], "900 K": [-0.18, 0.02, 0.38, null]}, "conductivity_mass_in_electron_masses": {"300 K": [0.18, 0.19, 0.22, null], "600 K": [0.19, 0.19, 0.22, null], "900 K": [0.2, 0.2, 0.23, null]}, "seebeck_mass_in_electron_masses": {"300 K": [0.17, 0.18, 0.19, null], "600 K": [0.18, 0.18, 0.19, null], "900 K": [0.18, 0.18, 0.2, null]}, "highest_power_factor_over_relaxation_time_1e10_W_per_m_K2_s": {"300 K": 1.7, "600 K": 4.7, "900 K": 8.6}, "doping_at_that_power_factor_per_cm3": {"300 K": 7e+18, "600 K": 2e+19, "900 K": 4e+19}, "seebeck_coefficient_at_that_power_factor_microvolt_per_K": {"300 K": -130, "600 K": -131, "900 K": -134}, "gap_of_these_bands_eV": 1.05}, "structure": {"cell": {"a": 7.285, "c": 4.677}, "sites": [["Cd", "8c", 0.0985, 0.2977, 0], ["Zn", "2a", 0, 0, 0.4823], ["O", "2a", 0, 0, 0.0239], ["O", "8c", 0.0885, 0.2823, 0.5037]], "relaxed_in": "r²SCAN", "starting_structure": "a calculated one from the Alexandria database"}, "ground_state": {"method": "r²SCAN", "program": "dft", "energy_above_hull_meV_per_atom": 51, "magnetic_order": "none"}, "notes_on_the_results": {"notes": ["The bands are r²SCAN's, corrected by a fit to HSE06's own levels at 39 k-points. Near the edges the fit misses a point that is left out of it by about 3 meV, on average.", "The bands have a gap of 1.05 eV, against a gap of 0.20 eV in r²SCAN with spin–orbit coupling.", "Within 0.3 eV of their bottom, the conduction bands have minima at Γ (one valley).", "The undoped values hang on the gap, and the coefficient above all on the assumption that electrons and holes have the same relaxation time. At 600 K they hold only for a perfect crystal, since a real one's defects can outnumber so few carriers. At 600 K the coefficient can be tens of μV/K off, since the sums count no state over 18 kT from the Fermi level. At 300 K the gap is too wide for the sums to give them.", "A null Seebeck coefficient at one doping is where the Fermi level would lie over 0.5 eV beyond the gap, which wasn't calculated."]}, "run_times": {"this_property": ["r²SCAN+SOC single point with band energies, 10 runs (10 atoms, 160 k-points): from 7 s (bands at 9 k-points) to 25 s (bands at 124 k-points) on 16 vCPUs (AMD EPYC), summing to 2.9 min.", "Gaussian-process model of a hybrid's correction to the bands, 3 runs: 2 to 3 s each on 4 vCPUs (AMD EPYC), summing to 7 s.", "HSE06+SOC single point with band energies, 2 runs (10 atoms, 45 k-points, light settings): 81 s (bands at 12 k-points) and 86 s (bands at 18 k-points) on 16 vCPUs (AMD EPYC).", "BoltzTraP2, band interpolation and Boltzmann transport (10 atoms, 14 bands, 542 irreducible k-points): 32 s on 4 vCPUs (AMD EPYC).", "BoltzTraP2, band interpolation and search for valleys (10 atoms, 14 bands, 542 irreducible k-points): 25 s on 4 vCPUs (AMD EPYC).", "Together these used 95 vCPU-minutes."]}}